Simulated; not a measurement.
{"material": "amorphous SiO₂/largely crystalline HfO₂ with an oxide layer of 50% Pa and 50% Ti, at 3.6×10¹⁴ cations/cm²", "family": "thinner and thicker dipole layers between amorphous silica and largely crystalline hafnia", "design": {"dopant": "Pa", "codopant": "Ti", "share": 50, "cations": 4}, "added_cations_1e14_per_cm2": {"Pa": 1.81, "Ti": 1.81}, "method": "Learned potentials made this structure. NEP89 quenched the two films, and PET-MAD relaxed them, and then, with every mass set to 25 u, melted the middle of the stack at 5000 K, held it at 3200 K for 4.5 ps, cooled it to 1400 K in 9 ps and then to 100 K, and relaxed it. r²SCAN at 500 eV (PAW, Γ point, dipole correction) then relaxed it for up to 12 steps, towards 0.12 eV/Å. Atoms tagged 0 stayed where the potentials put them, and those tagged 2 moved as one body. The undoped stacks' and crystalline oxides' values were calculated beforehand in the DFT code, with the same PAW files. A threshold shift is the vacuum step of a blank, which is the same stack with a layer of HfO₂, less this stack's. The blank's layer has as many cations as this one. What HSE06 adds to the blank is taken from a blank with eight. No cell was tested for whether bonds still join the silica to the hafnia.", "check_against_measurements": "At this dose the method failed its check. With La, Al and Y, mean shifts from the blank were 0.165 V off, where predicting no shift gives 0.166, though the three came out in the measured order. From the stack with no layer, which wasn't the check's zero, they were 0.05 V off. The measured values were interpolated or scaled from other doses, and the other elements and quantities are unchecked at this one. No measured shift was compared for Pa. Measured with Ti alone, in other stacks: about +0.25 V for 1 nm of its oxide (Maeng et al., Applied Physics Letters 96, 082905, 2010).", "limits": "There is no silicon channel, gate metal or fixed charge, and the layer was put at the interface by hand. The potentials have no explicit long-range electrostatics. PET-MAD's energies favour large dipoles more than r²SCAN's do, so it probably exaggerates differences between layers. The slab's free faces can set its gap. The melt's height is fixed by an assumed volume for each oxide, which the added thickness mostly repeats.", "note": "This is one small glass. Its step scatters from glass to glass by 0.6 to 1.2 V, depending on the layer, so only the mean of many is a prediction. A state's shares are as the DFT code divides it among the atoms, and another division would give other shares.", "zero_of_the_shifts": "The blank only adds HfO₂ to HfO₂, which should shift nothing, yet its vacuum step lies 0.21 ± 0.05 V from that of the stack with no layer, for an unknown cause. So the zero of these shifts is unsure by about that much, and those from the blank were mostly more negative than the measured ones. This layer's mean shift is negative from the blank and positive from the stack with no layer, so the calculation doesn't show which way it moves a threshold.", "threshold_shift_of_all_cells_V": {"mean": -0.113, "standard_error": 0.058, "cells": 128, "mean_from_the_stack_with_no_layer": 0.1}, "r2SCAN": {"vacuum_step_hafnia_less_silica_eV": -1.546, "slab_gap_eV": 2.482, "highest_filled_state_shares": {"Si": 0.01, "O": 0.73, "Hf": 0.0, "Pa": 0.25, "Ti": 0.0}, "lowest_empty_state_shares": {"Si": 0.0, "O": 0.1, "Hf": 0.01, "Pa": 0.88, "Ti": 0.01}, "threshold_shift_V": 0.534, "largest_force_left_eV_per_angstrom": 0.096, "dopants": {"Pa": {"effective_coordination_number": 3.71, "oxygen_bond_angstrom": 2.076, "share_of_its_oxygens_on_Si": 0.44, "share_of_its_oxygens_on_Hf": 0.56}, "Ti": {"effective_coordination_number": 4.08, "oxygen_bond_angstrom": 1.851, "share_of_its_oxygens_on_Si": 0.62, "share_of_its_oxygens_on_Hf": 0.25}}, "Si_O_Si_bridges": 41, "oxygens_on_one_Si": 14, "O_O_bonds": 0}, "structure_from_the_learned_potentials": {"cell_angstrom": [10.5, 10.5, 28.0], "elements": "Si O Si Si Si O O O O Si O O Si O O O O O Si O O Si O O Si Si O Si O Si O O O O Si O O Si O Si O O O Si Si O Si Si Si O Si O O O Si O O O O O O O O Si O O O O O Si O O Hf O Hf O O O O O O Hf O O O Hf Hf O Hf O O Hf Hf Hf O O Hf O Hf O O Hf Hf Hf O Hf O O O Hf O O Hf Hf Hf O O O O O O Hf O O Hf O O O O O O O O O O Hf O O Hf Hf O O O O O O O Pa Ti O O Ti O O O Pa O", "tags": "0000100111000100000111001101100111011011100001101100001110011011110010002212121222122121222221112111211221222211221221211221112222211111121111111111111111111", "positions_angstrom": [[8.664, 9.329, 6.231], [10.185, 8.838, 6.17], [7.684, 6.596, 6.084], [7.259, 2.282, 8.51], [7.998, 8.584, 11.55], [2.057, 10.131, 6.152], [5.978, 1.662, 7.716], [2.777, 5.664, 11.546], [3.178, 0.028, 12.478], [2.821, 2.361, 9.087], [9.453, 3.037, 5.237], [3.985, 9.291, 7.627], [4.941, 5.082, 6.257], [7.45, 10.087, 11.618], [10.035, 4.465, 7.486], [1.264, 8.725, 8.216], [8.048, 9.364, 7.751], [1.68, 3.224, 8.284], [7.469, 8.053, 8.551], [3.335, 9.658, 17.773], [3.35, 7.513, 9.39], [3.221, 10.476, 10.821], [6.226, 5.941, 5.741], [8.746, 0.332, 5.621], [5.274, 4.385, 9.199], [4.194, 4.984, 11.969], [8.416, 2.32, 7.395], [6.923, 1.079, 11.358], [4.119, 3.264, 9.281], [5.539, 1.998, 6.171], [4.389, 0.881, 5.9], [0.333, 5.999, 12.388], [1.952, 9.525, 10.522], [7.509, 1.478, 9.89], [3.386, 0.126, 6.942], [6.962, 3.921, 14.386], [0.7, 4.73, 10.012], [2.026, 5.938, 6.105], [7.013, 7.562, 12.296], [6.856, 8.134, 15.053], [6.756, 3.769, 8.969], [6.88, 1.986, 5.248], [7.811, 8.13, 5.483], [4.512, 8.522, 8.929], [0.859, 4.606, 8.4], [7.544, 2.002, 12.572], [6.927, 2.33, 14.029], [1.22, 8.806, 6.594], [1.242, 5.826, 11.078], [5.189, 5.138, 10.65], [9.922, 4.499, 5.858], [8.8, 5.603, 5.462], [1.813, 5.718, 7.706], [5.887, 7.891, 8.41], [10.352, 7.429, 13.075], [5.355, 1.915, 14.168], [4.997, 5.472, 13.284], [4.932, 5.23, 7.861], [3.539, 5.602, 5.639], [0.933, 7.184, 10.279], [7.773, 1.562, 15.19], [0.9, 5.006, 5.341], [4.503, 9.708, 10.107], [1.881, 8.224, 9.578], [8.049, 8.088, 10.011], [9.53, 8.429, 12.068], [4.967, 3.49, 5.947], [1.839, 7.519, 5.852], [1.13, 8.334, 13.536], [8.409, 1.913, 5.824], [7.998, 6.759, 7.699], [3.024, 1.074, 8.185], [6.203, 5.29, 21.237], [7.315, 3.54, 20.946], [4.713, 0.276, 18.671], [10.036, 0.037, 20.749], [3.787, 3.437, 12.282], [7.645, 1.79, 22.76], [1.128, 3.538, 16.973], [4.836, 1.787, 22.712], [10.035, 3.532, 20.745], [3.539, 0.037, 22.335], [1.012, 0.461, 17.162], [2.066, 0.036, 20.943], [7.316, 0.042, 20.947], [9.09, 10.313, 15.429], [0.951, 1.787, 21.226], [3.108, 7.355, 16.606], [0.953, 8.787, 21.228], [2.394, 8.788, 22.758], [2.394, 1.79, 22.752], [8.791, 3.537, 22.333], [0.953, 5.286, 21.227], [10.224, 3.479, 18.568], [6.868, 6.508, 14.793], [7.058, 8.295, 16.68], [6.204, 8.791, 21.235], [3.445, 4.608, 15.664], [10.066, 7.052, 18.6], [10.082, 9.066, 16.631], [4.787, 0.04, 20.752], [2.245, 5.414, 17.044], [5.375, 5.067, 15.396], [8.79, 0.039, 22.335], [7.647, 5.288, 22.763], [1.633, 8.766, 16.931], [10.088, 1.788, 22.705], [4.837, 5.288, 22.711], [2.065, 7.037, 20.945], [6.2, 1.79, 21.236], [8.479, 3.137, 17.862], [0.598, 5.278, 19.089], [3.539, 7.036, 22.337], [3.537, 3.537, 22.336], [9.905, 10.262, 18.603], [10.034, 7.036, 20.745], [4.837, 8.787, 22.708], [5.697, 8.786, 18.887], [2.394, 5.287, 22.757], [8.559, 0.512, 17.344], [5.678, 0.321, 16.972], [8.793, 7.037, 22.336], [7.647, 8.793, 22.762], [0.334, 1.701, 19.161], [4.889, 3.837, 18.659], [0.77, 6.842, 16.99], [4.786, 7.037, 20.752], [10.089, 5.285, 22.702], [4.786, 3.537, 20.753], [2.066, 3.539, 20.94], [10.089, 8.782, 22.704], [8.234, 4.723, 11.416], [0.873, 8.8, 18.969], [8.675, 8.564, 18.942], [6.061, 1.908, 19.07], [4.812, 8.44, 16.798], [5.464, 6.42, 16.976], [7.315, 7.041, 20.952], [7.071, 1.914, 17.178], [6.978, 7.098, 18.38], [3.586, 2.005, 18.134], [8.556, 6.012, 17.993], [9.313, 6.788, 14.108], [2.611, 1.741, 14.313], [5.301, 8.589, 14.902], [2.488, 9.828, 15.344], [3.308, 4.931, 18.565], [2.387, 1.729, 16.363], [1.714, 10.064, 13.771], [6.171, 5.289, 19.176], [5.762, 3.527, 16.798], [4.07, 1.803, 12.884], [7.912, 9.159, 14.397], [5.321, 1.267, 11.556], [2.714, 1.53, 10.518], [7.747, 5.62, 12.942], [0.13, 0.321, 14.264]]}, "structure_after_r2SCAN": {"cell_angstrom": [10.5, 10.5, 28.0], "elements": "Si O Si Si Si O O O O Si O O Si O O O O O Si O O Si O O Si Si O Si O Si O O O O Si O O Si O Si O O O Si Si O Si Si Si O Si O O O Si O O O O O O O O Si O O O O O Si O O Hf O Hf O O O O O O Hf O O O Hf Hf O Hf O O Hf Hf Hf O O Hf O Hf O O Hf Hf Hf O Hf O O O Hf O O Hf Hf Hf O O O O O O Hf O O Hf O O O O O O O O O O Hf O O Hf Hf O O O O O O O Pa Ti O O Ti O O O Pa O", "tags": "0000100111000100000111001101100111011011100001101100001110011011110010002212121222122121222221112111211221222211221221211221112222211111121111111111111111111", "positions_angstrom": [[8.664, 9.329, 6.231], [10.185, 8.838, 6.17], [7.684, 6.596, 6.084], [7.259, 2.282, 8.51], [8.034, 8.604, 11.553], [2.057, 10.131, 6.152], [5.978, 1.662, 7.716], [2.803, 5.644, 11.546], [3.185, 0.037, 12.484], [2.819, 2.36, 9.086], [9.453, 3.037, 5.237], [3.985, 9.291, 7.627], [4.941, 5.082, 6.257], [7.554, 10.13, 11.65], [10.035, 4.465, 7.486], [1.264, 8.725, 8.216], [8.048, 9.364, 7.751], [1.68, 3.224, 8.284], [7.469, 8.053, 8.551], [3.374, 9.702, 17.768], [3.351, 7.514, 9.387], [3.209, 10.476, 10.822], [6.226, 5.941, 5.741], [8.746, 0.332, 5.621], [5.274, 4.379, 9.195], [4.221, 4.969, 11.973], [8.416, 2.32, 7.395], [6.983, 1.103, 11.379], [4.122, 3.255, 9.277], [5.539, 1.998, 6.171], [4.389, 0.881, 5.9], [0.406, 6.003, 12.425], [1.946, 9.516, 10.535], [7.532, 1.494, 9.895], [3.386, 0.126, 6.942], [7.0, 3.943, 14.401], [0.71, 4.729, 10.016], [2.026, 5.938, 6.105], [7.032, 7.614, 12.317], [6.89, 8.148, 15.077], [6.755, 3.767, 8.956], [6.88, 1.986, 5.248], [7.811, 8.13, 5.483], [4.512, 8.522, 8.929], [0.859, 4.606, 8.4], [7.595, 2.051, 12.582], [6.982, 2.357, 14.047], [1.22, 8.806, 6.594], [1.264, 5.816, 11.086], [5.202, 5.126, 10.649], [9.922, 4.499, 5.858], [8.8, 5.603, 5.462], [1.813, 5.718, 7.706], [5.887, 7.891, 8.41], [10.364, 7.408, 13.094], [5.418, 1.917, 14.184], [5.035, 5.459, 13.283], [4.932, 5.23, 7.861], [3.539, 5.602, 5.639], [0.948, 7.173, 10.288], [7.828, 1.597, 15.215], [0.9, 5.006, 5.341], [4.492, 9.71, 10.112], [1.881, 8.219, 9.579], [8.043, 8.116, 10.012], [9.566, 8.398, 12.06], [4.967, 3.49, 5.947], [1.839, 7.519, 5.852], [1.121, 8.337, 13.602], [8.409, 1.913, 5.824], [7.998, 6.759, 7.699], [3.024, 1.074, 8.185], [6.211, 5.305, 21.276], [7.323, 3.555, 20.985], [4.76, 0.277, 18.699], [10.044, 0.053, 20.788], [3.826, 3.418, 12.287], [7.653, 1.806, 22.799], [1.17, 3.533, 17.007], [4.844, 1.802, 22.751], [10.043, 3.548, 20.784], [3.547, 0.052, 22.374], [1.036, 0.474, 17.207], [2.075, 0.052, 20.982], [7.324, 0.057, 20.986], [9.137, 10.342, 15.469], [0.959, 1.802, 21.265], [3.13, 7.375, 16.638], [0.961, 8.802, 21.267], [2.402, 8.803, 22.797], [2.402, 1.805, 22.79], [8.799, 3.552, 22.372], [0.961, 5.301, 21.266], [10.261, 3.492, 18.604], [6.875, 6.529, 14.808], [7.07, 8.278, 16.712], [6.212, 8.806, 21.274], [3.487, 4.627, 15.714], [10.079, 7.064, 18.638], [10.111, 9.08, 16.653], [4.795, 0.055, 20.791], [2.265, 5.422, 17.069], [5.414, 5.079, 15.437], [8.798, 0.055, 22.374], [7.655, 5.303, 22.802], [1.653, 8.778, 16.964], [10.096, 1.803, 22.744], [4.845, 5.304, 22.75], [2.073, 7.052, 20.984], [6.208, 1.806, 21.275], [8.517, 3.134, 17.914], [0.625, 5.295, 19.126], [3.547, 7.051, 22.376], [3.545, 3.552, 22.374], [9.937, 10.286, 18.642], [10.042, 7.051, 20.784], [4.845, 8.802, 22.747], [5.72, 8.8, 18.936], [2.402, 5.302, 22.796], [8.611, 0.536, 17.368], [5.757, 0.3, 17.022], [8.801, 7.053, 22.375], [7.655, 8.809, 22.801], [0.355, 1.721, 19.205], [4.9, 3.842, 18.685], [0.794, 6.856, 17.031], [4.794, 7.053, 20.791], [10.097, 5.3, 22.74], [4.794, 3.553, 20.792], [2.074, 3.554, 20.979], [10.097, 8.798, 22.743], [8.27, 4.857, 11.39], [0.904, 8.818, 18.996], [8.708, 8.587, 18.974], [6.091, 1.92, 19.102], [4.838, 8.456, 16.818], [5.477, 6.418, 17.011], [7.323, 7.056, 20.991], [7.107, 1.929, 17.215], [6.988, 7.097, 18.42], [3.636, 2.012, 18.109], [8.572, 6.018, 18.054], [9.312, 6.773, 14.107], [2.698, 1.77, 14.352], [5.335, 8.615, 14.926], [2.5, 9.87, 15.365], [3.329, 4.948, 18.59], [2.397, 1.724, 16.369], [1.72, 10.059, 13.788], [6.181, 5.289, 19.213], [5.822, 3.551, 16.836], [4.126, 1.789, 12.908], [7.956, 9.184, 14.456], [5.376, 1.257, 11.585], [2.71, 1.528, 10.518], [7.712, 5.653, 12.934], [0.183, 0.382, 14.3]]}, "run_times": ["melt and quench of 2 cells with the learned potential PET-MAD, 64 runs (157 atoms): 2,881 to 5,072 s each on 4 vCPUs (AMD EPYC, Intel Xeon).", "r²SCAN relaxation, 128 runs (157 atoms): 194 to 1,286 s each on 16 vCPUs (AMD EPYC, Intel Xeon).", "HSE06 single point, 4 runs (157 atoms): 409 to 692 s each on 16 vCPUs (AMD EPYC)."]}